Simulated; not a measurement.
{"formula": "TiFeP", "space_group": "P-62m", "property": "plasma frequency and Fermi velocity", "method": {"name": "r²SCAN", "program": "The DFT code and BoltzTraP2 26.3.1", "known_error": "In our tests on 28 metals, its plasma frequencies missed the measured ones by 13% in the median and were mostly too high, most of all in the magnets Fe and FeSn, at 1.7 and 2.6 times the measured."}, "notes": ["BoltzTraP2 interpolated the bands from 416 irreducible k-points. The sums over the Fermi surface are at 300 K, without spin–orbit coupling. The plasma frequency is Drude's, unscreened. All electrons are taken to have one mean free path λ, which isn't calculated. Correlations that make electrons heavier are left out.", "These are the figures of the magnetic order that is given, and can change much with that order.", "The remaining notes are on the crystal's structure and ground state.", "r²SCAN can give a metal moments that are too large, or that the real one lacks, and can choose the wrong order."], "caution": "The crystal's structure or ground state is in some doubt; see the notes after the results.", "structure": {"cell": {"a": 6.195, "c": 3.384}, "sites": [["Ti", "3f", 0.4077, 0, 0], ["Fe", "3g", 0.7463, 0, 0.5], ["P", "1a", 0, 0, 0], ["P", "2d", "1/3", "2/3", 0.5]], "relaxed_in": "r²SCAN", "starting_structure": "a calculated one from the Materials Project"}, "values": {"plasma_frequency_eV": 1.85, "rms_fermi_velocity_1e5_m_per_s": 1.91, "resistivity_times_mean_free_path_1e-16_ohm_m2": 29.8, "lowest_plasma_frequency_eV": 1.24, "highest_plasma_frequency_eV": 2.69, "resistivity_times_mean_free_path_along_best_axis_1e-16_ohm_m2": 15.5, "resistivity_times_mean_free_path_along_worst_axis_1e-16_ohm_m2": 55.8}, "ground_state": {"method": "r²SCAN", "program": "dft", "energy_above_hull_meV_per_atom": 0, "magnetic_order": "antiferromagnetic"}, "notes_on_the_results": {"notes": ["The plasma frequency is 1.24 eV in the ab plane and 2.69 along c, with a root mean square of 1.85. On their own k-mesh, these sums have 0.45 states per eV and atom at the Fermi level.", "The resistivity times λ is 55.8 × 10⁻¹⁶ Ω m² in the ab plane and 15.5 along c, with a harmonic mean of 29.8.", "The remaining notes are on the crystal's structure and ground state.", "An estimate puts this formula's other structure higher. It rests on a stored DFT result in the DFT code's r²SCAN.", "A non-collinear magnetic order, of which none was calculated, is likely to be lower.", "In its magnetic order, a distortion shifts atoms by up to 0.02 Å, which is averaged out in the structure that is given."]}, "run_times": {"this_property": ["r²SCAN single point with band energies, 5 runs (18 atoms, 396 k-points, spin-polarised): from 43 s (bands at 78 k-points) to 1.9 min (bands at 416 k-points) on 16 vCPUs (AMD EPYC), summing to 7.7 min.", "BoltzTraP2, band interpolation and Boltzmann transport, 3 runs (18 atoms, 18 bands): from 6 s (78 irreducible k-points) to 8 s (177 irreducible k-points) on 4 vCPUs (AMD EPYC), summing to 21 s.", "Together these used 2.1 vCPU-hours."]}}